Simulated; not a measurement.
{"formula": "CrSi", "space_group": "P2_13", "property": "magnetic order and moments", "units": {"net spin moment": "μB per formula unit", "spin moment of Cr": "μB"}, "notes": ["An atom's calculated moment is the spin within a sphere whose radius is about 0.4 of its shortest bond. That isn't what is measured: in an ionic crystal it leaves out part of the ion's spin, a tenth in one test. So no difference from a measured moment is worked out.", "The measured volume is a single paper's, mostly at room temperature, and other papers' can differ from it by 1 or 2%.", "A ground state's magnetic order is among collinear orders.", "A ground state's net spin moment is of the spins alone.", "A ground state's spin moment of Cr is of the spin within an atomic sphere.", "A hybrid's magnetic order is among a few collinear orders from r²SCAN's search.", "The starting structure is a measured one from the Crystallography Open Database, with 8 atoms in the primitive cell.", "Each ground state has the lowest of a few collinear magnetic orders, which needn't be the real crystal's.", "A method without structure_from relaxed the crystal itself. Its time sums all of its runs on this crystal, with any search of magnetic orders. A method with structure_from starts from that ground state, whose runs its time leaves out, and so does one with relaxed_again_from, which then relaxes the crystal by its own method. Runs on elements and free atoms, which many crystals share, are mostly left out too. Machines differ, so like runs' times can differ severalfold. K-points are counted before symmetry."], "calculated": {"the local density approximation": [{"method": "LDA", "program": "our DFT code", "values": {"magnetic order": "none", "net spin moment": 0.0, "spin moment of Cr": 0.0}, "volume_above_measured_percent": -6.7, "vCPU_hours": 0.45, "longest_run": "Our DFT code, LDA single point (16 atoms, 216 k-points, spin-polarised, light settings): 22 s on 16 vCPUs (Intel Xeon)"}], "GGAs": [{"method": "AM05", "program": "VASP 6.6.1", "values": {"magnetic order": "none", "net spin moment": 0.0, "spin moment of Cr": 0.0}, "volume_above_measured_percent": -5.0}, {"method": "BLYP", "program": "our DFT code", "qualified_as": {"magnetic order": "undecided"}, "values": {"magnetic order": "ferromagnetic", "net spin moment": 0.57, "spin moment of Cr": 0.54}, "volume_above_measured_percent": 2.9, "vCPU_hours": 0.82, "longest_run": "Our DFT code, BLYP single point (8 atoms, 432 k-points, spin-polarised, light settings): 37 s on 4 vCPUs (AMD EPYC)"}, {"method": "PBE", "program": "VASP 6.6.1", "qualified_as": {"magnetic order": "undecided"}, "values": {"magnetic order": "ferromagnetic", "net spin moment": 0.32, "spin moment of Cr": 0.3}, "volume_above_measured_percent": -1.6}, {"method": "PBE", "program": "our DFT code", "qualified_as": {"magnetic order": "undecided"}, "values": {"magnetic order": "ferromagnetic", "net spin moment": 0.31, "spin moment of Cr": 0.29}, "volume_above_measured_percent": -1.7, "vCPU_hours": 0.64, "longest_run": "Our DFT code, PBE single point (16 atoms, 216 k-points, spin-polarised, light settings): 27 s on 16 vCPUs (Intel Xeon)"}, {"method": "PBEsol", "program": "our DFT code", "values": {"magnetic order": "none", "net spin moment": 0.0, "spin moment of Cr": 0.0}, "volume_above_measured_percent": -4.6, "vCPU_hours": 0.78, "longest_run": "Our DFT code, PBEsol relaxation (8 atoms, 432 k-points, spin-polarised, 7 steps): 42 s on 16 vCPUs (AMD EPYC)"}, {"method": "PBEsol", "program": "VASP 6.6.1", "values": {"magnetic order": "none", "net spin moment": 0.0, "spin moment of Cr": 0.0}, "volume_above_measured_percent": -4.5}, {"method": "revPBE", "program": "our DFT code", "qualified_as": {"magnetic order": "undecided"}, "values": {"magnetic order": "ferromagnetic", "net spin moment": 0.57, "spin moment of Cr": 0.54}, "volume_above_measured_percent": -0.2, "vCPU_hours": 1.6, "longest_run": "Our DFT code, revPBE single point (16 atoms, 512 k-points, spin-polarised): 80 s on 16 vCPUs (Intel Xeon)"}, {"method": "RPBE", "program": "our DFT code", "qualified_as": {"magnetic order": "undecided"}, "values": {"magnetic order": "ferromagnetic", "net spin moment": 0.65, "spin moment of Cr": 0.62}, "volume_above_measured_percent": 0.5, "vCPU_hours": 1.6, "longest_run": "Our DFT code, RPBE single point (8 atoms, 432 k-points, spin-polarised, light settings): 1.9 min on 16 vCPUs (Intel Xeon)"}], "GGAs with dispersion forces": [{"method": "BEEF-vdW", "program": "VASP 6.6.1", "qualified_as": {"magnetic order": "undecided"}, "values": {"magnetic order": "ferromagnetic", "net spin moment": 0.62, "spin moment of Cr": 0.59}, "volume_above_measured_percent": -1.6}, {"method": "optB86b-vdW", "program": "VASP 6.6.1", "values": {"magnetic order": "none", "net spin moment": 0.0, "spin moment of Cr": 0.0}, "volume_above_measured_percent": -2.7}, {"method": "optB88-vdW", "program": "VASP 6.6.1", "qualified_as": {"magnetic order": "undecided"}, "values": {"magnetic order": "ferromagnetic", "net spin moment": 0.27, "spin moment of Cr": 0.25}, "volume_above_measured_percent": -1.1}, {"method": "PBE+D3", "program": "our DFT code", "values": {"magnetic order": "none", "net spin moment": 0.0, "spin moment of Cr": 0.0}, "volume_above_measured_percent": -5.0, "vCPU_hours": 0.73, "longest_run": "Our DFT code, PBE+D3 single point (16 atoms, 216 k-points, spin-polarised, light settings): 35 s on 16 vCPUs (Intel Xeon)"}, {"method": "rev-vdW-DF2", "program": "VASP 6.6.1", "values": {"magnetic order": "none", "net spin moment": 0.0, "spin moment of Cr": 0.0}, "volume_above_measured_percent": -2.6}, {"method": "revPBE+D3", "program": "our DFT code", "values": {"magnetic order": "none", "net spin moment": 0.0, "spin moment of Cr": 0.0}, "volume_above_measured_percent": -6.8, "vCPU_hours": 0.66, "longest_run": "Our DFT code, revPBE+D3 relaxation (8 atoms, 432 k-points, spin-polarised, 8 steps): 24 s on 16 vCPUs (AMD EPYC)"}, {"method": "rVV10", "program": "VASP 6.6.1", "values": {"magnetic order": "none", "net spin moment": 0.0, "spin moment of Cr": 0.0}, "volume_above_measured_percent": -0.9}, {"method": "vdW-DF-cx", "program": "VASP 6.6.1", "values": {"magnetic order": "none", "net spin moment": 0.0, "spin moment of Cr": 0.0}, "volume_above_measured_percent": -3.6}, {"method": "vdW-DF2", "program": "VASP 6.6.1", "qualified_as": {"magnetic order": "undecided"}, "values": {"magnetic order": "ferromagnetic", "net spin moment": 0.51, "spin moment of Cr": 0.49}, "volume_above_measured_percent": 3.8}, {"method": "vdW-DF3-opt2", "program": "VASP 6.6.1", "values": {"magnetic order": "none", "net spin moment": 0.0, "spin moment of Cr": 0.0}, "volume_above_measured_percent": -2.9}], "meta-GGAs": [{"method": "LAK", "program": "VASP 6.6.1", "qualified_as": {"magnetic order": "undecided", "net spin moment": "in its own antiferromagnetic order"}, "values": {"magnetic order": "antiferromagnetic", "net spin moment": 0.0, "spin moment of Cr": 2.14}, "volume_above_measured_percent": 3.3}, {"method": "MS2", "program": "VASP 6.6.1", "qualified_as": {"magnetic order": "undecided"}, "notes": ["In our tests on magnetic metals, MS2's runs in VASP on one structure settled in states up to 0.17 eV per atom apart."], "caution": "Some of these results are doubtful; see the notes after them.", "values": {"magnetic order": "ferromagnetic", "net spin moment": 1.11, "spin moment of Cr": 1.06}, "volume_above_measured_percent": -1.8, "notes_on_the_results": {"notes": ["Another order, which lay 1.4 meV per Cr above parallel spins in the rougher runs, has no final run on this state's structure. So their lead may be smaller, and none is counted."]}}, {"method": "OFR2", "program": "VASP 6.6.1", "qualified_as": {"magnetic order": "undecided"}, "values": {"magnetic order": "ferromagnetic", "net spin moment": 0.87, "spin moment of Cr": 0.83}, "volume_above_measured_percent": -3.2}, {"method": "revTPSS", "program": "VASP 6.6.1", "qualified_as": {"magnetic order": "undecided"}, "values": {"magnetic order": "ferromagnetic", "net spin moment": 0.58, "spin moment of Cr": 0.54}, "volume_above_measured_percent": -4.1}, {"method": "r²SCAN", "program": "our DFT code", "qualified_as": {"magnetic order": "undecided"}, "notes": ["In our tests r²SCAN made most magnetic metals' net moments too large, a few by over half. A weak moment can be several times too large, and even a large one may not be real."], "values": {"magnetic order": "ferrimagnetic", "net spin moment": 0.6, "spin moment of Cr": 2.04}, "volume_above_measured_percent": 0.0, "vCPU_hours": 1.8, "H100_GPU_hours": 0.0036, "longest_run": "Our DFT code, r²SCAN relaxation (16 atoms, 196 k-points, spin-polarised, 7 steps): 1.8 min on 16 vCPUs (AMD EPYC)"}, {"method": "r²SCAN", "program": "VASP 6.6.1", "qualified_as": {"magnetic order": "undecided"}, "notes": ["In our tests r²SCAN made most magnetic metals' net moments too large, a few by over half. A weak moment can be several times too large, and even a large one may not be real."], "values": {"magnetic order": "ferrimagnetic", "net spin moment": 0.59, "spin moment of Cr": 2.05}, "volume_above_measured_percent": 0.1}, {"method": "r²SCAN+D3", "program": "our DFT code", "qualified_as": {"magnetic order": "undecided"}, "notes": ["In our tests, without D3, r²SCAN made most magnetic metals' net moments too large, a few by over half. A weak moment can be several times too large, and even a large one may not be real."], "values": {"magnetic order": "ferrimagnetic", "net spin moment": 0.6, "spin moment of Cr": 1.9}, "volume_above_measured_percent": -1.8, "vCPU_hours": 1.8, "longest_run": "Our DFT code, r²SCAN+D3 single point with band energies (8 atoms, 1,024 k-points, bands at 342 k-points, spin-polarised): 53 s on 16 vCPUs (Intel Xeon)"}, {"method": "r²SCAN+D4", "program": "our DFT code", "qualified_as": {"magnetic order": "undecided"}, "notes": ["In our tests, without D4, r²SCAN made most magnetic metals' net moments too large, a few by over half. A weak moment can be several times too large, and even a large one may not be real."], "values": {"magnetic order": "ferrimagnetic", "net spin moment": 0.6, "spin moment of Cr": 1.95}, "volume_above_measured_percent": -1.2, "vCPU_hours": 2.5, "longest_run": "Our DFT code, r²SCAN+D4 relaxation (16 atoms, 196 k-points, spin-polarised, 7 steps): 79 s on 16 vCPUs (Intel Xeon)"}, {"method": "r²SCAN+rVV10", "program": "our DFT code", "qualified_as": {"magnetic order": "undecided"}, "notes": ["In our tests, without rVV10, r²SCAN made most magnetic metals' net moments too large, a few by over half. A weak moment can be several times too large, and even a large one may not be real."], "values": {"magnetic order": "ferrimagnetic", "net spin moment": 0.6, "spin moment of Cr": 1.98}, "volume_above_measured_percent": -0.7, "vCPU_hours": 2.3, "longest_run": "Our DFT code, r²SCAN+rVV10 relaxation (16 atoms, 196 k-points, spin-polarised, 8 steps): 62 s on 16 vCPUs (Intel Xeon)"}, {"method": "SCAN", "program": "VASP 6.6.1", "qualified_as": {"net spin moment": "in its own antiferromagnetic order"}, "caution": "Some of these results are doubtful; see the notes after them.", "values": {"magnetic order": "antiferromagnetic", "net spin moment": 0.0, "spin moment of Cr": 1.9}, "volume_above_measured_percent": -0.7, "notes_on_the_results": {"notes": ["By our own fit to the orders' energies, the couplings compete. So a non-collinear order, which this search leaves out, may be lower."]}}], "hybrid functionals": [{"method": "B3LYP", "program": "our DFT code", "qualified_as": {"magnetic order": "undecided"}, "notes": ["In a magnetic alloy or element, B3LYP has several states of the d orbitals, and one of lower symmetry may lie below this one. In our tests in HSE06 one did in four of eight such metals, by 0.04 to 0.21 eV per atom. Opposed spins can themselves lower the symmetry and reach such a state, so the difference between the two orders may be off by as much."], "values": {"magnetic order": "ferrimagnetic", "net spin moment": 0.51, "spin moment of Cr": 2.9}, "volume_above_measured_percent": 5.5, "vCPU_hours": 8.0, "H100_GPU_hours": 0.0036, "longest_run": "Our DFT code, B3LYP relaxation (8 atoms, 128 k-points, spin-polarised, 5 steps): 7.3 min on 16 vCPUs (AMD EPYC)"}, {"method": "HSE06", "program": "our DFT code", "qualified_as": {"magnetic order": "undecided"}, "notes": ["In a magnetic alloy or element, HSE06 has several states of the d orbitals, and one of lower symmetry may lie below this one. In our tests in HSE06 one did in four of eight such metals, by 0.04 to 0.21 eV per atom. Opposed spins can themselves lower the symmetry and reach such a state, so the difference between the two orders may be off by as much."], "values": {"magnetic order": "ferrimagnetic", "net spin moment": 0.59, "spin moment of Cr": 2.98}, "volume_above_measured_percent": 2.7, "vCPU_hours": 4.4, "H100_GPU_hours": 0.0036, "longest_run": "Our DFT code, HSE06 relaxation (8 atoms, 128 k-points, spin-polarised, 5 steps): 4.1 min on 16 vCPUs (AMD EPYC)"}, {"method": "HSE06+D3", "program": "our DFT code", "qualified_as": {"magnetic order": "undecided"}, "notes": ["In a magnetic alloy or element, HSE06+D3 has several states of the d orbitals, and one of lower symmetry may lie below this one. In our tests in HSE06 one did in four of eight such metals, by 0.04 to 0.21 eV per atom. Opposed spins can themselves lower the symmetry and reach such a state, so the difference between the two orders may be off by as much."], "values": {"magnetic order": "ferrimagnetic", "net spin moment": 0.51, "spin moment of Cr": 2.82}, "volume_above_measured_percent": -2.5, "vCPU_hours": 5.6, "longest_run": "Our DFT code, HSE06+D3 relaxation (8 atoms, 128 k-points, spin-polarised, 5 steps): 4.7 min on 16 vCPUs (AMD EPYC)"}, {"method": "HSEsol", "program": "our DFT code", "qualified_as": {"magnetic order": "undecided"}, "notes": ["In a magnetic alloy or element, HSEsol has several states of the d orbitals, and one of lower symmetry may lie below this one. In our tests in HSE06 one did in four of eight such metals, by 0.04 to 0.21 eV per atom. Opposed spins can themselves lower the symmetry and reach such a state, so the difference between the two orders may be off by as much."], "values": {"magnetic order": "ferrimagnetic", "net spin moment": 0.52, "spin moment of Cr": 2.85}, "volume_above_measured_percent": -0.5, "vCPU_hours": 4.9, "H100_GPU_hours": 0.0036, "longest_run": "Our DFT code, HSEsol relaxation (8 atoms, 128 k-points, spin-polarised, 5 steps): 3.6 min on 16 vCPUs (AMD EPYC)"}, {"method": "PBE0", "program": "our DFT code", "qualified_as": {"magnetic order": "undecided"}, "notes": ["In a magnetic alloy or element, PBE0 has several states of the d orbitals, and one of lower symmetry may lie below this one. In our tests in HSE06 one did in four of eight such metals, by 0.04 to 0.21 eV per atom. Opposed spins can themselves lower the symmetry and reach such a state, so the difference between the two orders may be off by as much."], "values": {"magnetic order": "ferrimagnetic", "net spin moment": 0.58, "spin moment of Cr": 2.96}, "volume_above_measured_percent": 2.2, "vCPU_hours": 13, "H100_GPU_hours": 0.0036, "longest_run": "Our DFT code, PBE0 relaxation (8 atoms, 128 k-points, spin-polarised, 5 steps): 14 min on 16 vCPUs (Intel Xeon)"}, {"method": "r²SCAN0", "program": "our DFT code", "qualified_as": {"magnetic order": "undecided"}, "notes": ["In a magnetic alloy or element, r²SCAN0 has several states of the d orbitals, and one of lower symmetry may lie below this one. In our tests in HSE06 one did in four of eight such metals, by 0.04 to 0.21 eV per atom. Opposed spins can themselves lower the symmetry and reach such a state, so the difference between the two orders may be off by as much."], "values": {"magnetic order": "ferrimagnetic", "net spin moment": 0.58, "spin moment of Cr": 3.23}, "volume_above_measured_percent": 3.0, "vCPU_hours": 7.4, "H100_GPU_hours": 0.0036, "longest_run": "Our DFT code, r²SCAN0 single point (8 atoms, 128 k-points, spin-polarised): 7.6 min on 16 vCPUs (AMD EPYC)"}, {"method": "r²SCANh", "program": "our DFT code", "qualified_as": {"magnetic order": "undecided"}, "notes": ["In a magnetic alloy or element, r²SCANh has several states of the d orbitals, and one of lower symmetry may lie below this one. In our tests in HSE06 one did in four of eight such metals, by 0.04 to 0.21 eV per atom. Opposed spins can themselves lower the symmetry and reach such a state, so the difference between the two orders may be off by as much."], "values": {"magnetic order": "ferrimagnetic", "net spin moment": 0.54, "spin moment of Cr": 2.75}, "volume_above_measured_percent": 1.3, "vCPU_hours": 5.7, "H100_GPU_hours": 0.0036, "longest_run": "Our DFT code, r²SCANh relaxation (8 atoms, 128 k-points, spin-polarised, 4 steps): 3.6 min on 16 vCPUs (AMD EPYC)"}]}, "without_a_value": [{"methods": ["PBE+U in our DFT code"], "why": "Our set-up doesn't run it: PBE+U's Hubbard U and elements' energies were fitted to oxides, and don't hold in an alloy."}, {"methods": ["r²SCAN-L in VASP"], "why": "It gave no result. The electrons settled in another state when the bands were calculated."}], "notes_on_the_results": {"notes_on_several_methods": [{"methods": ["r²SCAN in our DFT code", "r²SCAN in VASP 6.6.1", "r²SCAN+D3", "r²SCAN+D4", "r²SCAN+rVV10", "HSE06+D3", "HSEsol", "r²SCANh"], "note": "Its ground state is ferrimagnetic by opposed spins, unequal in size or number, on sites that are all alike in the starting structure."}]}}